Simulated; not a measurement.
{"formula": "CsAuP", "space_group": "Cmce", "property": "band gap", "method": {"name": "HSE06, without phonons or spin–orbit coupling, but for the values that name the coupling", "program": "dft", "known_error": "In our tests on 150 semiconductors to which it gave 1 to 4 eV, HSE06 missed the measured gap by 0.3 eV on average, and was up to about 1 eV too narrow in ionic ones."}, "notes": ["HSE06's band edges were sought on its k-mesh, at points where the ground state's bands lie at or near their edges, and where its own levels pointed to a narrower gap. So a place that symmetry doesn't fix is usually taken from those bands, and is only rough.", "The change that spin–orbit coupling makes to the gap is from HSE06 made self-consistent with it.", "Coordinates of k are in the reciprocal axes of the conventional cell."], "structure": {"cell": {"a": 6.782, "b": 12.759, "c": 8.342}, "sites": [["Cs", "8f", 0, 0.15, 0.1212], ["Au", "8e", 0.25, 0.4169, 0.25], ["P", "8f", 0, 0.0823, 0.5493]], "relaxed_in": "r²SCAN+rVV10", "starting_structure": "a calculated one from the Alexandria database"}, "values": {"band_gap_eV": 1.42, "gap_type": "indirect", "valence_top_at": "zone-boundary point k = (0.5, 0.5, 0.5)", "conduction_bottom_at": "near k = (0, 0.75, 0.06)", "least_direct_gap_eV": 1.97, "least_direct_gap_at": "near k = (0, 0.78, 0)", "band_gap_with_spin_orbit_eV": 1.37, "least_direct_gap_with_spin_orbit_eV": 1.9}, "ground_state": {"method": "r²SCAN+rVV10", "program": "dft", "energy_above_hull_meV_per_atom": 0, "band_gap_eV": 1.02, "band_gap_with_spin_orbit_eV": 0.97, "magnetic_order": "none"}, "run_times": {"this_property": ["HSE06 single point with band energies, 2 runs (12 atoms, bands at 3 k-points): 30 s (48 k-points) and 35 s (18 k-points) on 16 vCPUs (Intel Xeon).", "HSE06+SOC single point with band energies (12 atoms, 18 k-points, bands at 3 k-points): 1.8 min on 32 vCPUs (Intel Xeon).", "Together these used 76 vCPU-minutes."]}}